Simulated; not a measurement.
{"series": "Ions by the loss of MeCp from Hf(MeCp)(NMe2)ₙ, in the gas", "what_changes": "the number of NMe2 ligands, n", "about": "These values are gathered from the members' own records, and the series may have further members that aren't given here. A pair of members is compared in the methods that have both. The methods disagree on it if two put it in opposite orders, each by more than any stated margin, and it's otherwise too close to tell if one is within that margin. Signs are counted likewise. A percentage is null where the mean size is within the margin. Agreement between methods doesn't show that they're right.", "quantities": [{"quantity": "the threshold at 0 K of dissociative attachment, with the electron on what is lost, in eV", "methods_and_checks": ["A threshold is the least energy that an electron has to bring for the parts at rest, with no barrier or resonance calculated, and a negative one means that the step gives out energy. Single points in PySCF, in a triple-zeta basis with diffuse functions (quadruple zeta for CCSD(T)), on ωB97X-D3(BJ) structures, with a shared spin–orbit shift and, unless the value is vertical, zero-point energy. A member may never have been made. Each ion has the lowest form that any start reached. Other isomers weren't searched for, and may lie lower. Thresholds of attachment aren't checked against measurements."], "members": [{"member": "e⁻ + Hf(MeCp) → Hf + MeCp⁻", "note": "In the reference determinant of CCSD(T), Hf(MeCp) is a mixture of spins (⟨S²⟩ is 0.96, against 0.75 for a pure doublet), which makes CCSD(T) and B2GP-PLYP-D3(BJ) less sure. One determinant may give only part of the spin–orbit lowering of the free Hf, so thresholds that produce it may be too high.", "ωB97M-V": 2.54, "PBE0-D3(BJ)": 2.67, "r²SCAN-D4": 2.69, "B2GP-PLYP-D3(BJ)": 2.62, "CCSD(T)": 2.68}, {"member": "e⁻ + Hf(MeCp)(NMe2) → Hf(NMe2) + MeCp⁻", "note": "The methods disagree on the spin of Hf(MeCp)(NMe2): the triplet is lower in r²SCAN-D4, by up to 0.02 eV. The relaxed Hf(MeCp)(NMe2) is taken as the singlet in every method. In ωB97M-V, Hf(MeCp)(NMe2) is a mixture of spins (⟨S²⟩ is 0.32, against 0.00 for a pure singlet), and no energy is corrected for that.", "ωB97M-V": 2.53, "PBE0-D3(BJ)": 2.55, "r²SCAN-D4": 2.59, "B2GP-PLYP-D3(BJ)": 2.56}, {"member": "e⁻ + Hf(MeCp)(NMe2)2 → Hf(NMe2)2 + MeCp⁻", "ωB97M-V": 2.52, "PBE0-D3(BJ)": 2.63, "r²SCAN-D4": 2.8, "B2GP-PLYP-D3(BJ)": 2.62}, {"member": "e⁻ + Hf(MeCp)(NMe2)3 → Hf(NMe2)3 + MeCp⁻", "ωB97M-V": 2.82, "PBE0-D3(BJ)": 2.62, "r²SCAN-D4": 2.53, "B2GP-PLYP-D3(BJ)": 2.83}], "agreement": {"margin": 0.05, "all methods": {"on_each_member's_sign": {"agree": 4, "disagree": 0}, "on_each_pair's_order": {"agree": 0, "disagree": 3, "too_close_to_tell": 3}}, "PBE0-D3(BJ) against ωB97M-V": {"on_each_member's_sign": {"agree": 4, "disagree": 0}, "on_each_pair's_order": {"agree": 1, "disagree": 0, "too_close_to_tell": 5}, "mean_difference": 0.015, "mean_absolute_difference_as_percent_of_the_mean_size": 4.4, "mean_absolute_difference_in_changes_between_members_as_percent_of_their_mean_size": 118.7}, "r²SCAN-D4 against ωB97M-V": {"on_each_member's_sign": {"agree": 4, "disagree": 0}, "on_each_pair's_order": {"agree": 0, "disagree": 3, "too_close_to_tell": 3}, "mean_difference": 0.05, "mean_absolute_difference_as_percent_of_the_mean_size": 7.5, "mean_absolute_difference_in_changes_between_members_as_percent_of_their_mean_size": 197.8}, "B2GP-PLYP-D3(BJ) against ωB97M-V": {"on_each_member's_sign": {"agree": 4, "disagree": 0}, "on_each_pair's_order": {"agree": 3, "disagree": 0, "too_close_to_tell": 3}, "mean_difference": 0.055, "mean_absolute_difference_as_percent_of_the_mean_size": 2.1, "mean_absolute_difference_in_changes_between_members_as_percent_of_their_mean_size": 35.2}}}, {"quantity": "the threshold at 0 K of dissociative ionisation, in eV", "methods_and_checks": ["A threshold is the least energy that an electron has to bring for the parts at rest, with no barrier or resonance calculated, and a negative one means that the step gives out energy. Single points in PySCF, in a triple-zeta basis with diffuse functions (quadruple zeta for CCSD(T)), on ωB97X-D3(BJ) structures, with a shared spin–orbit shift and, unless the value is vertical, zero-point energy. A member may never have been made. Each ion has the lowest form that any start reached. Other isomers weren't searched for, and may lie lower. The check that follows covers only the members that are marked as within it. On 16 measured thresholds of dissociative ionisation (of halomethanes, three hydrides and three carbonyls), ωB97M-V is off by a mean of 0.25 eV (2.1%), which passes the limit of 3% that was set beforehand, as do its trends."], "members": [{"member": "e⁻ + Hf(MeCp) → Hf⁺ + MeCp + 2 e⁻", "note": "In the reference determinant of CCSD(T), Hf(MeCp) is a mixture of spins (⟨S²⟩ is 0.96, against 0.75 for a pure doublet), which makes CCSD(T) and B2GP-PLYP-D3(BJ) less sure. In ωB97M-V, Hf⁺ is a mixture of spins (⟨S²⟩ is 0.91, against 0.75 for a pure doublet), and no energy is corrected for that. Its own record has more doubts.", "ωB97M-V": 10.6, "PBE0-D3(BJ)": 10.79, "r²SCAN-D4": 10.74, "B2GP-PLYP-D3(BJ)": 10.77, "CCSD(T)": 10.77}, {"member": "e⁻ + Hf(MeCp)(NMe2) → Hf(NMe2)⁺ + MeCp + 2 e⁻", "note": "The methods disagree on the spin of Hf(MeCp)(NMe2): the triplet is lower in r²SCAN-D4, by up to 0.02 eV. The relaxed Hf(MeCp)(NMe2) is taken as the singlet in every method. In ωB97M-V, Hf(MeCp)(NMe2) is a mixture of spins (⟨S²⟩ is 0.32, against 0.00 for a pure singlet), and no energy is corrected for that.", "ωB97M-V": 10.03, "PBE0-D3(BJ)": 10.0, "r²SCAN-D4": 9.97, "B2GP-PLYP-D3(BJ)": 10.02}, {"member": "e⁻ + Hf(MeCp)(NMe2)2 → Hf(NMe2)2⁺ + MeCp + 2 e⁻", "ωB97M-V": 10.0, "PBE0-D3(BJ)": 9.79, "r²SCAN-D4": 9.75, "B2GP-PLYP-D3(BJ)": 9.99}, {"member": "e⁻ + Hf(MeCp)(NMe2)3 → Hf(NMe2)3⁺ + MeCp + 2 e⁻", "ωB97M-V": 9.65, "PBE0-D3(BJ)": 9.4, "r²SCAN-D4": 9.29, "B2GP-PLYP-D3(BJ)": 9.65}], "agreement": {"margin": 0.05, "all methods": {"on_each_member's_sign": {"agree": 4, "disagree": 0}, "on_each_pair's_order": {"agree": 5, "disagree": 0, "too_close_to_tell": 1}}, "PBE0-D3(BJ) against ωB97M-V": {"on_each_member's_sign": {"agree": 4, "disagree": 0}, "on_each_pair's_order": {"agree": 5, "disagree": 0, "too_close_to_tell": 1}, "mean_difference": -0.075, "mean_absolute_difference_as_percent_of_the_mean_size": 1.7, "mean_absolute_difference_in_changes_between_members_as_percent_of_their_mean_size": 52.1}, "r²SCAN-D4 against ωB97M-V": {"on_each_member's_sign": {"agree": 4, "disagree": 0}, "on_each_pair's_order": {"agree": 5, "disagree": 0, "too_close_to_tell": 1}, "mean_difference": -0.132, "mean_absolute_difference_as_percent_of_the_mean_size": 2.0, "mean_absolute_difference_in_changes_between_members_as_percent_of_their_mean_size": 58.7}, "B2GP-PLYP-D3(BJ) against ωB97M-V": {"on_each_member's_sign": {"agree": 4, "disagree": 0}, "on_each_pair's_order": {"agree": 5, "disagree": 0, "too_close_to_tell": 1}, "mean_difference": 0.0375, "mean_absolute_difference_as_percent_of_the_mean_size": 0.5, "mean_absolute_difference_in_changes_between_members_as_percent_of_their_mean_size": 19.1}}}, {"quantity": "the threshold at 0 K of dissociative attachment, with the electron on what remains, in eV", "methods_and_checks": ["A threshold is the least energy that an electron has to bring for the parts at rest, with no barrier or resonance calculated, and a negative one means that the step gives out energy. Single points in PySCF, in a triple-zeta basis with diffuse functions (quadruple zeta for CCSD(T)), on ωB97X-D3(BJ) structures, with a shared spin–orbit shift and, unless the value is vertical, zero-point energy. A member may never have been made. Each ion has the lowest form that any start reached. Other isomers weren't searched for, and may lie lower. Thresholds of attachment aren't checked against measurements."], "members": [{"member": "e⁻ + Hf(MeCp)(NMe2)2 → Hf(NMe2)2⁻ + MeCp", "ωB97M-V": 4.21, "PBE0-D3(BJ)": 4.09, "r²SCAN-D4": 4.06, "B2GP-PLYP-D3(BJ)": 4.33}, {"member": "e⁻ + Hf(MeCp)(NMe2)3 → Hf(NMe2)3⁻ + MeCp", "ωB97M-V": 4.3, "PBE0-D3(BJ)": 4.06, "r²SCAN-D4": 3.96, "B2GP-PLYP-D3(BJ)": 4.27}], "agreement": {"margin": 0.05, "all methods": {"on_each_member's_sign": {"agree": 2, "disagree": 0}, "on_each_pair's_order": {"agree": 0, "disagree": 1}}, "PBE0-D3(BJ) against ωB97M-V": {"on_each_member's_sign": {"agree": 2, "disagree": 0}, "on_each_pair's_order": {"agree": 0, "disagree": 0, "too_close_to_tell": 1}, "mean_difference": -0.18, "mean_absolute_difference_as_percent_of_the_mean_size": 4.2, "mean_absolute_difference_in_changes_between_members_as_percent_of_their_mean_size": 133.3}, "r²SCAN-D4 against ωB97M-V": {"on_each_member's_sign": {"agree": 2, "disagree": 0}, "on_each_pair's_order": {"agree": 0, "disagree": 1}, "mean_difference": -0.245, "mean_absolute_difference_as_percent_of_the_mean_size": 5.8, "mean_absolute_difference_in_changes_between_members_as_percent_of_their_mean_size": 211.1}, "B2GP-PLYP-D3(BJ) against ωB97M-V": {"on_each_member's_sign": {"agree": 2, "disagree": 0}, "on_each_pair's_order": {"agree": 0, "disagree": 1}, "mean_difference": 0.045, "mean_absolute_difference_as_percent_of_the_mean_size": 1.8, "mean_absolute_difference_in_changes_between_members_as_percent_of_their_mean_size": 166.7}}}]}